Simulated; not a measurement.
{"formula": "Ca2Pt2Ga", "space_group": "C2/c", "property": "phonon spectrum", "method": {"name": "harmonic phonons by finite displacements in r²SCAN", "program": "The DFT code for the forces and phonopy 4.13 for the interpolation, with our own scripts for the force constants and sums", "known_error": "In our tests on crystals that r²SCAN makes metals without moments, the entropy at 298 K was typically 2% from the measured one and at worst 13% too low (13 crystals), the highest optical frequency at Γ, without any longitudinal shift, typically 4% and at worst 14% (14), and the zone's boundary wasn't tested."}, "notes": ["The force constants are from frozen waves at 6 distinct wavevectors, on a superlattice that is at least 11 Å across.", "The electrons are smeared by 0.15 eV, which weakens any anomaly that comes from the Fermi surface.", "The sums over the modes are given whether or not the crystal survives to each temperature, and leave out anharmonicity, thermal expansion and the electrons' part.", "The k-points can move a metal's low modes far: in our tests a denser mesh raised one by half in one metal, and made a large imaginary one real in another.", "An instability that the Fermi surface causes between the calculated wavevectors could be missed, as could a weak one to a uniform strain.", "The Debye temperature is that of a Debye spectrum with the same mean frequency, and can lie far from the usual one, which rests on the sound waves.", "The dispersion's lines are in the reciprocal axes of the conventional cell, and run from Γ up to the wave that doubles the primitive cell. A point with * is interpolated, which is least sure for the lowest branches, and can make a real mode imaginary.", "Wavevectors q are in the reciprocal axes of the conventional cell.", "The values leave out spin–orbit coupling."], "structure": {"cell": {"a": 9.816, "b": 5.656, "c": 7.786, "beta": 102.49}, "sites": [["Ca", "8f", 0.1499, 0.1365, 0.1496], ["Pt", "8f", 0.1303, 0.3658, 0.5031], ["Ga", "4e", 0, 0.6264, 0.25]], "relaxed_in": "r²SCAN", "starting_structure": "a calculated one from the Materials Project"}, "values": {"has_imaginary_modes": false, "highest_frequency_cm-1": 241, "optical_frequencies_at_gamma_cm-1": [66, 67, 85, 88, 97, 99, 100, 101, 121, 126, 128, 137, 141, 142, 147, 160, 165, 172, 177, 186, 186, 193, 200, 200, 204, 223, 236], "frequencies_at_zone_boundary_cm-1": {"q = (0, 0, 1/2)": [40, 40, 45, 45, 74, 74, 88, 88, 100, 100, 116, 116, 126, 126, 139, 139, 148, 148, 165, 165, 177, 177, 179, 179, 196, 196, 201, 201, 230, 230], "q = (1/2, 1/2, 0)": [51, 52, 68, 70, 78, 82, 82, 88, 96, 98, 110, 112, 129, 131, 135, 138, 142, 149, 155, 159, 160, 169, 184, 185, 191, 207, 211, 214, 228, 239], "q = (1/2, 1/2, 1/2)": [52, 60, 66, 73, 73, 78, 86, 89, 97, 98, 99, 117, 122, 134, 141, 143, 144, 146, 153, 161, 164, 168, 183, 184, 193, 199, 211, 214, 232, 235], "q = (1, 0, 0)": [60, 63, 69, 70, 70, 78, 79, 81, 95, 96, 110, 114, 114, 135, 136, 139, 148, 150, 153, 157, 158, 166, 180, 185, 196, 201, 214, 215, 221, 229], "q = (1, 0, 1/2)": [63, 63, 65, 65, 70, 70, 82, 82, 95, 95, 114, 114, 121, 121, 139, 139, 150, 150, 153, 153, 167, 167, 192, 192, 193, 193, 209, 209, 228, 228]}, "dispersion_cm-1": {"(ζ, 0, 0)": {"ζ = 0": [0, 0, 0, 66, 67, 85, 88, 97, 99, 100, 101, 121, 126, 128, 137, 141, 142, 147, 160, 165, 172, 177, 186, 186, 193, 200, 200, 204, 223, 236], "ζ = 1/2*": [36, 37, 61, 69, 70, 80, 84, 88, 95, 100, 105, 122, 126, 127, 136, 137, 144, 146, 151, 160, 172, 176, 176, 184, 196, 198, 210, 211, 222, 233], "ζ = 1": [60, 63, 69, 70, 70, 78, 79, 81, 95, 96, 110, 114, 114, 135, 136, 139, 148, 150, 153, 157, 158, 166, 180, 185, 196, 201, 214, 215, 221, 229]}, "(0, ζ, 0)": {"ζ = 0": [0, 0, 0, 66, 67, 85, 88, 97, 99, 100, 101, 121, 126, 128, 137, 141, 142, 147, 160, 165, 172, 177, 186, 186, 193, 200, 200, 204, 223, 236], "ζ = 1/2*": [49, 58, 70, 73, 79, 80, 84, 86, 89, 99, 104, 117, 120, 135, 141, 143, 143, 149, 150, 157, 166, 169, 173, 192, 198, 204, 206, 217, 224, 240], "ζ = 1": [60, 63, 69, 70, 70, 78, 79, 81, 95, 96, 110, 114, 114, 135, 136, 139, 148, 150, 153, 157, 158, 166, 180, 185, 196, 201, 214, 215, 221, 229]}, "(0, 0, ζ)": {"ζ = 0": [0, 0, 0, 66, 67, 85, 88, 97, 99, 100, 101, 121, 126, 128, 137, 141, 142, 147, 160, 165, 172, 177, 186, 186, 193, 200, 200, 204, 223, 236], "ζ = 1/4*": [21, 24, 41, 58, 61, 87, 88, 90, 99, 101, 109, 119, 124, 133, 134, 140, 147, 148, 159, 165, 175, 177, 183, 183, 194, 198, 200, 203, 225, 234], "ζ = 1/2": [40, 40, 45, 45, 74, 74, 88, 88, 100, 100, 116, 116, 126, 126, 139, 139, 148, 148, 165, 165, 177, 177, 179, 179, 196, 196, 201, 201, 230, 230]}}, "density_of_states": {"bin_width_cm-1": 20, "percent_of_modes": [0, 1, 6, 11, 15, 7, 12, 14, 9, 9, 9, 7, 0]}, "mean_frequency_cm-1": 136, "mean_frequency_by_element_cm-1": {"Ca": 168, "Pt": 94, "Ga": 156}, "debye_temperature_of_the_mean_frequency_K": 261, "widest_gap_cm-1": 0, "zero_point_energy_meV_per_atom": 25.3, "vibrational_free_energy_meV_per_atom": {"50 K": 25, "100 K": 19, "200 K": -4, "298 K": -38, "600 K": -187, "1000 K": -445}, "vibrational_entropy_J_per_K_mol_atoms": {"50 K": 4.9, "100 K": 14.5, "200 K": 28.9, "298 K": 38.3, "600 K": 55.3, "1000 K": 68.0}, "isochoric_heat_capacity_J_per_K_mol_atoms": {"50 K": 9.4, "100 K": 18.0, "200 K": 22.8, "298 K": 23.9, "600 K": 24.7, "1000 K": 24.9}, "isochoric_specific_heat_at_298_K_J_per_g_K": 0.222, "mean_on_site_force_constant_N_per_m": {"Ca": 70, "Pt": 118, "Ga": 112}, "rms_displacement_along_one_axis_at_298_K_Å": {"Ca": 0.097, "Pt": 0.085, "Ga": 0.092}, "rms_displacement_along_one_axis_at_0_K_Å": {"Ca": 0.052, "Pt": 0.033, "Ga": 0.043}, "rms_displacement_by_axis_at_298_K_Å": {"Ca": {"a": 0.097, "b": 0.094, "c": 0.101}, "Pt": {"a": 0.082, "b": 0.087, "c": 0.084}, "Ga": {"a": 0.091, "b": 0.099, "c": 0.08}}}, "ground_state": {"method": "r²SCAN", "program": "dft", "energy_above_hull_meV_per_atom": 0, "magnetic_order": "none"}, "notes_on_the_results": {"notes": ["The zone's boundary is listed only where a wave doubles the cell. The softest mode there has 77% of its kinetic energy on Pt and 13% on Ga, and moves the atoms mostly along b.", "The spectrum has no gap wider than 6 cm⁻¹."]}, "run_times": {"this_property": ["r²SCAN single point, 71 runs: from 21 s (10 atoms, 560 k-points) to 4.2 min (20 atoms, 280 k-points) on 16 vCPUs, summing to 2.2 h.", "phonopy, phonon spectrum and thermal properties from given force constants (10 atoms): 2 s on 4 vCPUs (AMD EPYC).", "phonopy, phonon density of states from given force constants (10 atoms): 2 s on 4 vCPUs (AMD EPYC).", "phonopy, phonon dispersion from given force constants (10 atoms): 1 s on 4 vCPUs (AMD EPYC).", "Together these used 35 vCPU-hours."]}}